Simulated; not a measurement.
{"formula": "VNiZn", "space_group": "I4mm", "property": "orbital make-up of the electronic states", "method": {"name": "r²SCAN, with Löwdin's projections of the states", "program": "our DFT code", "known_error": "In our tests on 61 crystals, our DFT code and VASP agreed within 0.05 eV on a centre and 1 point on a share nine times in ten, but another choice of orbitals often changes a share by 10 to 60% of itself, and typically moves a centre by 0.1 eV, or by 0.3 for an early metal's d and 0.7 for a metal's p."}, "notes": ["Our DFT code projects the states on free atoms' orbitals, made orthogonal by Löwdin's method, and our own script averages over energy, so counts and shares are approximate.", "A shell's centre is the mean energy of the middle 80% of its filled states, over all its element's atoms, and its marks are the means around their 10% and 90% points. Its count includes its share of the bonds, so a formally empty shell has one too.", "In our tests against measurement (in arXiv:1505.05245 and arXiv:2007.11150), r²SCAN put the d states of Zn and Cd 1.6 to 3.2 eV too high.", "Energies are from the Fermi level, and states are counted down to −12 eV, or −17 for V 3d and Zn 3d. A shell may have gaps between its marks, so its centre is a mean and needn't be a level. Weight in a distant band can pull a mark far out, and the centre too.", "Densities of states are of both spins, and are converged to about 5%, except beside narrow peaks and in dips. Those at the Fermi level are averaged over about 0.1 eV, so beside a steep edge they take in its tail.", "The rest of the states lies in shells that aren't named, such as most elements' outer s, or in no orbital, as between the atoms. Most metals' empty p shells aren't projected on, so their neighbours' counts and shares take in part of that weight."], "caution": "The crystal's structure or ground state is in some doubt; see the notes after the results.", "structure": {"cell": {"a": 2.601, "c": 10.939}, "sites": [["V", "2a", 0, 0, 0], ["Ni", "2a", 0, 0, 0.3415], ["Zn", "2a", 0, 0, 0.6847]], "relaxed_in": "r²SCAN", "starting_structure": "a calculated one from the Alexandria database"}, "values": {"filled_shells": {"V 3d": {"electrons_per_atom": 4.1, "centre_eV": -1.74, "lower_mark_eV": -3.7, "upper_mark_eV": -0.3}, "Ni 3d": {"electrons_per_atom": 8.9, "centre_eV": -2.12, "lower_mark_eV": -3.5, "upper_mark_eV": -0.9}, "Zn 3d": {"electrons_per_atom": 9.9, "centre_eV": -7.46, "lower_mark_eV": -7.9, "upper_mark_eV": -6.9}}, "states_at_the_fermi_level_per_eV_per_atom": 0.73, "mean_states_per_eV_per_atom_in_ranges_from_the_fermi_level": {"−1.5 to 0 eV": 1.17, "−0.3 to 0 eV": 0.72, "0 to 0.3 eV": 0.73, "0 to 1.5 eV": 0.59}, "shares_at_the_fermi_level_percent": {"V 3d": 60, "Ni 3d": 29, "Zn 3d": 1, "the rest": 11}, "states_at_the_fermi_level_per_eV_per_atom_of_its_element": {"V 3d": 1.3, "Ni 3d": 0.63, "Zn 3d": 0.02}}, "ground_state": {"method": "r²SCAN", "program": "our DFT code", "energy_above_hull_meV_per_atom": 59, "magnetic_order": "antiferromagnetic"}, "notes_on_the_results": {"notes": ["Within 1.5 eV of the Fermi level the density of states, per eV and atom and averaged over about 0.1 eV, is highest (2.19) at the lower end of that range. Within 1.5 eV of the Fermi level it is lowest (0.43) at +1.10 eV.", "The remaining notes are on the crystal's structure and ground state.", "Only some starts reach its moments, and DFT often gives such a metal moments that the real one lacks, so this one's may not be real."]}, "run_times": {"this_property": ["Our DFT code, r²SCAN single point with density of states (6 atoms, 10×10×10 k-mesh, 6,498-point k-mesh for the density of states, spin-polarised): 2.5 min on 16 vCPUs (Intel Xeon)."]}}